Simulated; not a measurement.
{"formula": "SrSnN2", "space_group": "I-42d", "property": "effective masses", "method": {"name": "r²SCAN without spin–orbit coupling or phonons, as the bare bands' conductivity masses, averaged over each edge's carriers at 300 K", "program": "The DFT code and BoltzTraP2 26.3.1", "known_error": "In our tests against HSE06 with spin–orbit coupling, r²SCAN's mean masses were 8% off for the electrons of 12 semiconductors and 13% off for the holes of nine, which were mostly too light."}, "notes": ["A carrier's mass is the harmonic mean over directions.", "The distance to the next band is the least at one k-point, among the states within 0.1 eV of the edge.", "The remaining notes are on the crystal's structure and ground state.", "The gap in r²SCAN is typically 20 to 30% too narrow, by our tests."], "values": {"electron_mass_mₑ": 0.27, "electron_masses_by_direction_mₑ": {"in the ab plane": 0.3, "along c": 0.22}, "electron_density_of_states_mass_mₑ": 0.26, "effective_density_of_conduction_states_at_300_K_per_cm3": 3.3e+18, "conduction_bottom_at": "Γ", "distance_to_the_next_conduction_band_eV": 2.58, "hole_mass_mₑ": 1.0, "hole_masses_by_direction_mₑ": {"in the ab plane": 2.6, "along c": 0.45}, "hole_density_of_states_mass_mₑ": 1.5, "effective_density_of_valence_states_at_300_K_per_cm3": 4.4e+19, "valence_top_at": "Γ", "distance_to_the_next_valence_band_eV": 0.54}, "structure": {"cell": {"a": 5.926, "c": 7.742}, "sites": [["Sr", "4a", 0, 0, 0], ["Sn", "4b", 0, 0, 0.5], ["N", "8d", 0.3167, 0.25, 0.125]], "relaxed_in": "r²SCAN", "starting_structure": "a calculated one from the Alexandria database"}, "ground_state": {"method": "r²SCAN", "program": "dft", "energy_above_hull_meV_per_atom": 0, "magnetic_order": "none"}, "run_times": {"this_property": ["r²SCAN single point with band energies, 4 runs (8 atoms, 75 k-points): from 11 s (bands at 46 k-points) to 22 s (bands at 103 k-points) on 4 vCPUs (AMD EPYC), summing to 64 s.", "r²SCAN single point with band energies, 2 runs (8 atoms, 75 k-points, bands at 320 k-points): 8 to 9 s each on 16 vCPUs (AMD EPYC).", "BoltzTraP2, band interpolation and Boltzmann transport (8 atoms, 3 bands, 306 irreducible k-points): 15 s on 4 vCPUs (AMD EPYC).", "Together these used 9.8 vCPU-minutes."]}}